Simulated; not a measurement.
{"formula": "Au5AlSn", "space_group": "C2/c", "property": "electric field gradients and quadrupole couplings", "method": {"name": "r²SCAN", "program": "dft", "known_error": "These runs use's own PAW data, which differ from the ground state's."}, "notes": ["The gradients are for atoms at rest. Vzz is the tensor's principal value of largest size. A coupling is the size of eQVzz/h, for the isotope's tabulated quadrupole moment Q (Stone, IAEA, INDC(NDS)-0833, 2021). A site's number counts its element's sites in the structure's order.", "Spin–orbit coupling is left out, which can move the gradients at and beside Au and Sn. In our tests it moved some heavy elements' by next to nothing, and Bi's in Bi₂Se₃ by over half."], "caution": "Some of these results are doubtful; see the notes after them.", "values": {"sites": {"Au1": {"Vzz_1e21_V_per_m2": 6.8, "asymmetry": 0.86, "Vzz_axis": "at 64° to its shortest bond (to Sn)", "isotope": "197Au", "quadrupole_coupling_size_MHz": 90.0, "highest_NQR_line_MHz": 50.3}, "Au2": {"Vzz_1e21_V_per_m2": -21.0, "asymmetry": 0.38, "Vzz_axis": "towards a neighbouring Au", "isotope": "197Au", "quadrupole_coupling_size_MHz": 278, "highest_NQR_line_MHz": 142}, "Au3": {"Vzz_1e21_V_per_m2": -8.04, "asymmetry": 0.82, "Vzz_axis": "towards a neighbouring Au", "isotope": "197Au", "quadrupole_coupling_size_MHz": 106, "highest_NQR_line_MHz": 58.8}, "Al": {"Vzz_1e21_V_per_m2": 1.91, "asymmetry": 0.5, "isotope": "27Al", "quadrupole_coupling_size_MHz": 6.76, "highest_NQR_line_MHz": 1.94}, "Sn": {"Vzz_1e21_V_per_m2": -20.6, "asymmetry": 0.92}}}, "structure": {"cell": {"a": 6.676, "b": 12.338, "c": 6.821, "beta": 101.54}, "sites": [["Au", "4e", 0, 0.1715, 0.25], ["Au", "8f", 0.1163, 0.3703, 0.9432], ["Au", "8f", 0.1854, 0.1837, 0.669], ["Al", "4e", 0, 0.452, 0.25], ["Sn", "4a", 0, 0, 0]], "relaxed_in": "r²SCAN", "starting_structure": "a calculated one from the Alexandria database"}, "ground_state": {"method": "r²SCAN", "program": "dft", "energy_above_hull_meV_per_atom": 91, "magnetic_order": "none"}, "notes_on_the_results": {"notes": ["At Au1, a coarser mesh of k-points changes the gradient by 11%.", "At Au3, a coarser mesh of k-points changes the gradient by 7%.", "By Löwdin's projections in the DFT code, Au1's d orbitals hold 9.71 electrons, and dxy + dx²−y² − (dxz + dyz)/2 − dz² is −0.04, with z along the axis of Vzz; Au2's d orbitals hold 9.68 electrons, and dxy + dx²−y² − (dxz + dyz)/2 − dz² is +0.03, with z along the axis of Vzz; Au3's d orbitals hold 9.71 electrons, and dxy + dx²−y² − (dxz + dyz)/2 − dz² is 0.00, with z along the axis of Vzz. These counts move charge from anions to cations, so they compare only between sites with like neighbours, and to about 0.03 electron. A positive imbalance makes Vzz more positive, but uneven p orbitals, which aren't counted, often outweigh it.", "The gradient at Au1, Au2 and Au3 is less sure than the known error says. Those of linear gold(I) were 11 to 38% too small, and those of square-planar gold(III) up to 1.9 mm/s off, most of all where the measured one is near zero.", "At Al and Sn, a coarser mesh of k-points may change the gradient by up to a quarter, or by 0.04 × 10²¹ V/m² where it is small.", "Where the asymmetry is near 1, Vzz's sign and axis say little."]}, "run_times": {"this_property": ["r²SCAN single point with electric field gradients (14 atoms, 720 k-points): 64 s on 16 vCPUs (Intel Xeon).", "r²SCAN single point with electric field gradients on a coarser k-mesh as a check (14 atoms, 320 k-points): 87 s on 4 vCPUs (Intel Xeon).", "r²SCAN single point (14 atoms, 320 k-points): 36 s on 16 vCPUs (Intel Xeon).", "Together these used 32 vCPU-minutes."]}}